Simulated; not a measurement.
{"material": "amorphous Si₁O₀.₈N₀.₈ on GaN", "family": "amorphous insulators on GaN and silicon carbide", "design": {"channel": "GaN", "host": "Si", "guest": "Si", "share": 0.3, "nitrogen": 0.5}, "what": "one cell of amorphous Si₁O₀.₈N₀.₈", "formula": "N38O39Si48", "method": "Quenched from the melt with the learned potential PET-MAD, which also gave the vibrations, and relaxed with its cell in r²SCAN (our DFT code). The gap with vibrations is from one snapshot, so its difference from the gap at rest is noisy. A gap is at Γ. It passes over one filled level for every 20 anions, and up to as many empty ones that are spread over fewer than ten atoms. The optical permittivity is from r²SCAN in VASP.", "check_against_measurements": {"summary": "Barriers for holes were compared with 18 photoemission values from three groups, mostly of simple oxides on GaN. A change of insulator within one group's values was 0.63 eV off, against 1.03 eV for predicting no change, but among the metal oxides alone it was hardly better than predicting no change. Barriers for electrons failed the same check (1.6 eV off, no better than no change), and oxynitrides, the interface's own dipole and the other properties are unchecked.", "properties": {"barrier for holes": {"bar": "missed, with an error in a change of 0.63 eV, where 0.5 was allowed and predicting no change gives 1.03", "least_change_taken_as_resolved": "0.65 eV"}}, "failed": {"barrier for electrons": "an error in a change of 1.63 eV, against a bar of 0.50 and 1.60 for predicting no change"}}, "known_limit": "Against 12 measured cases on GaN and SiC, ten of this method's conduction edges were within about 0.8 eV, as often high as low. MgO's was about 3 eV too low, and that of an oxide of Al and Ti 1.5 eV too high. So a change in the barrier for electrons between insulators was no better than predicting none.", "caveats": ["By our own rule, a cell is partly crystallised if its cations' strongest Bragg peak is over half a perfect crystal's. Glassy ones have 0.15 to 0.4 of it, and some lie between.", "The hybrid's gaps of these glasses can miss those of real films by about 2 eV either way. Silica's is 9.9 eV against a measured 8.9 (Afanas'ev and Stesmans, 2000), and MgO's barriers on GaN are 2.3 eV for holes and 0.1 for electrons, against a measured 1.2 and 2.8 (Supardan and colleagues, 2019)."], "quench_ps": 13.8, "partly_crystallised": false, "density_g_cm3": 2.528, "optical_permittivity_zz": 2.969, "gap_ev": {"r2scan": 4.174, "hse06": 5.136, "dielectric_dependent_pbe0": 6.699, "dielectric_dependent_pbe0_with_vibrations": 6.478}, "cations": {"Si": {"anions_around": 3.917, "median_bond_angstrom": 1.694}}, "largest_force_left_ev_angstrom": 0.049, "structure_from_learned_potential": {"lattice_angstrom": [[11.801, 0.0, 0.0], [0.0, 11.801, 0.0], [0.0, 0.0, 11.801]], "sites_fractional": [["Si", 0.3299, 0.59, 0.8973], ["N", 0.6493, 0.3357, 0.1972], ["O", 0.8398, 0.5536, 0.4224], ["N", 0.0681, 0.6599, 0.0151], ["Si", 0.4021, 0.8001, 0.8007], ["N", 0.3191, 0.1834, 0.3879], ["N", 0.9858, 0.6394, 0.2346], ["Si", 0.3653, 0.3989, 0.7321], ["O", 0.7843, 0.1294, 0.47], ["Si", 0.8299, 0.0317, 0.3873], ["Si", 0.7788, 0.3691, 0.8911], ["O", 0.0839, 0.5203, 0.5581], ["O", 0.4099, 0.2124, 0.5985], ["Si", 0.5219, 0.4728, 0.533], ["N", 0.1125, 0.4492, 0.9327], ["Si", 0.2379, 0.0973, 0.478], ["O", 0.1014, 0.2299, 0.8851], ["N", 0.6168, 0.0698, 0.9519], ["O", 0.2962, 0.8627, 0.8626], ["O", 0.4192, 0.5735, 0.2385], ["N", 0.5916, 0.1038, 0.1759], ["Si", 0.4476, 0.2567, 0.3775], ["N", 0.4104, 0.7802, 0.4255], ["Si", 0.6736, 0.0324, 0.0854], ["N", 0.3968, 0.8059, 0.6557], ["Si", 0.9305, 0.9938, 0.0625], ["O", 0.2152, 0.4428, 0.394], ["N", 0.5456, 0.2916, 0.0121], ["Si", 0.5825, 0.9368, 0.9361], ["N", 0.4171, 0.2654, 0.2286], ["Si", 0.2794, 0.2, 0.2493], ["Si", 0.7023, 0.8175, 0.3336], ["O", 0.119, 0.9888, 0.7789], ["Si", 0.2741, 0.2475, 0.6377], ["Si", 0.9786, 0.7285, 0.7479], ["N", 0.7051, 0.4652, 0.8196], ["Si", 0.0936, 0.585, 0.8912], ["Si", 0.0297, 0.9729, 0.3667], ["O", 0.8803, 0.4558, 0.6158], ["N", 0.4945, 0.4325, 0.6747], ["Si", 0.5885, 0.056, 0.3155], ["Si", 0.215, 0.4926, 0.5257], ["Si", 0.335, 0.6361, 0.1458], ["O", 0.5178, 0.8729, 0.842], ["O", 0.0607, 0.3794, 0.7218], ["Si", 0.1002, 0.6101, 0.153], ["O", 0.9111, 0.3476, 0.872], ["Si", 0.2114, 0.4333, 0.0396], ["N", 0.9233, 0.9481, 0.4644], ["Si", 0.5426, 0.2423, 0.1549], ["O", 0.4809, 0.9739, 0.3266], ["O", 0.5197, 0.0214, 0.6273], ["N", 0.3044, 0.5484, 0.0329], ["N", 0.9514, 0.7642, 0.6185], ["O", 0.0428, 0.0866, 0.1085], ["O", 0.1436, 0.0393, 0.395], ["Si", 0.6326, 0.4557, 0.707], ["O", 0.2633, 0.3058, 0.0169], ["Si", 0.0055, 0.1812, 0.2209], ["N", 0.5987, 0.7137, 0.2775], ["N", 0.0087, 0.8169, 0.858], ["N", 0.146, 0.4703, 0.1659], ["Si", 0.9195, 0.8996, 0.5986], ["N", 0.764, 0.3996, 0.0297], ["Si", 0.9134, 0.5345, 0.3073], ["N", 0.3252, 0.978, 0.4987], ["Si", 0.0435, 0.3484, 0.8537], ["Si", 0.5979, 0.2066, 0.9027], ["N", 0.4902, 0.6103, 0.5057], ["N", 0.7056, 0.9721, 0.3323], ["O", 0.4799, 0.3784, 0.4405], ["O", 0.6461, 0.7898, 0.4603], ["N", 0.8283, 0.7872, 0.2976], ["N", 0.1641, 0.8918, 0.0679], ["O", 0.2131, 0.6354, 0.8394], ["N", 0.9433, 0.0763, 0.301], ["O", 0.8262, 0.4727, 0.2241], ["N", 0.3048, 0.2712, 0.782], ["O", 0.9022, 0.2652, 0.1802], ["N", 0.6646, 0.4874, 0.5713], ["O", 0.2598, 0.0929, 0.1635], ["Si", 0.5301, 0.6381, 0.1769], ["Si", 0.6252, 0.4117, 0.0695], ["N", 0.9425, 0.8517, 0.0907], ["Si", 0.0038, 0.489, 0.6633], ["Si", 0.3961, 0.954, 0.6205], ["Si", 0.0483, 0.8036, 0.0004], ["O", 0.0038, 0.4343, 0.3401], ["N", 0.25, 0.0816, 0.9395], ["O", 0.8084, 0.0462, 0.097], ["Si", 0.5224, 0.1586, 0.6554], ["Si", 0.3804, 0.702, 0.5439], ["O", 0.6353, 0.2228, 0.6067], ["O", 0.7606, 0.3384, 0.4495], ["N", 0.8951, 0.9818, 0.7073], ["O", 0.7235, 0.2433, 0.8666], ["N", 0.1799, 0.1634, 0.5854], ["O", 0.5845, 0.5421, 0.0907], ["N", 0.0625, 0.8567, 0.2866], ["O", 0.6367, 0.8939, 0.0536], ["O", 0.3338, 0.0189, 0.7264], ["Si", 0.7955, 0.3549, 0.1646], ["Si", 0.6876, 0.224, 0.4782], ["O", 0.3636, 0.4719, 0.8445], ["N", 0.2796, 0.3978, 0.6134], ["Si", 0.3731, 0.9093, 0.38], ["N", 0.134, 0.2558, 0.2536], ["Si", 0.2456, 0.9874, 0.826], ["O", 0.2703, 0.6202, 0.5485], ["Si", 0.2394, 0.226, 0.9023], ["Si", 0.7913, 0.4603, 0.5107], ["Si", 0.1273, 0.3997, 0.2936], ["Si", 0.54, 0.7126, 0.4124], ["N", 0.0021, 0.5908, 0.7755], ["N", 0.2129, 0.6958, 0.1938], ["O", 0.5225, 0.186, 0.7904], ["O", 0.9532, 0.0188, 0.9307], ["O", 0.2878, 0.899, 0.2731], ["Si", 0.9866, 0.96, 0.8096], ["N", 0.574, 0.1792, 0.3947], ["Si", 0.1864, 0.0357, 0.0634], ["O", 0.4257, 0.6795, 0.8583], ["Si", 0.9447, 0.7829, 0.2309], ["Si", 0.1849, 0.8374, 0.2102], ["O", 0.4406, 0.7181, 0.1001]]}, "structure_after_r2scan": {"lattice_angstrom": [[11.839, -0.262, -0.058], [-0.262, 11.687, -0.12], [-0.058, -0.12, 11.898]], "sites_fractional": [["Si", 0.3305, 0.5928, 0.8984], ["N", 0.6525, 0.3327, 0.198], ["O", 0.8492, 0.558, 0.4264], ["N", 0.0652, 0.6576, 0.0114], ["Si", 0.3974, 0.8035, 0.7984], ["N", 0.32, 0.1837, 0.3892], ["N", 0.9847, 0.6398, 0.2301], ["Si", 0.3698, 0.4018, 0.7337], ["O", 0.7864, 0.1338, 0.4727], ["Si", 0.8316, 0.0355, 0.3905], ["Si", 0.7802, 0.3734, 0.8941], ["O", 0.0872, 0.5059, 0.5584], ["O", 0.4109, 0.2129, 0.6018], ["Si", 0.5259, 0.4771, 0.5375], ["N", 0.1127, 0.4468, 0.9293], ["Si", 0.2388, 0.0952, 0.4774], ["O", 0.0994, 0.2249, 0.8813], ["N", 0.616, 0.0715, 0.9553], ["O", 0.2941, 0.8643, 0.8621], ["O", 0.4106, 0.5732, 0.2366], ["N", 0.5923, 0.1005, 0.1778], ["Si", 0.4521, 0.2549, 0.379], ["N", 0.4108, 0.7793, 0.4273], ["Si", 0.6726, 0.0322, 0.0858], ["N", 0.391, 0.8066, 0.6549], ["Si", 0.9265, 0.9896, 0.0587], ["O", 0.2189, 0.442, 0.3937], ["N", 0.5439, 0.2889, 0.0157], ["Si", 0.5809, 0.9367, 0.9338], ["N", 0.4209, 0.2625, 0.2317], ["Si", 0.2792, 0.2019, 0.2526], ["Si", 0.7036, 0.8173, 0.3337], ["O", 0.1178, 0.9871, 0.7809], ["Si", 0.2755, 0.2449, 0.6395], ["Si", 0.9867, 0.7246, 0.741], ["N", 0.7158, 0.4708, 0.82], ["Si", 0.0946, 0.5828, 0.8892], ["Si", 0.0267, 0.9737, 0.3625], ["O", 0.8805, 0.4528, 0.6152], ["N", 0.5006, 0.4376, 0.6781], ["Si", 0.591, 0.0538, 0.3159], ["Si", 0.2181, 0.486, 0.5271], ["Si", 0.3321, 0.6409, 0.146], ["O", 0.5159, 0.8801, 0.8331], ["O", 0.0536, 0.3688, 0.721], ["Si", 0.0968, 0.61, 0.1487], ["O", 0.9103, 0.3439, 0.879], ["Si", 0.2082, 0.435, 0.038], ["N", 0.9227, 0.9489, 0.4628], ["Si", 0.5428, 0.2383, 0.1568], ["O", 0.4829, 0.969, 0.328], ["O", 0.5169, 0.0228, 0.6268], ["N", 0.3011, 0.5535, 0.0313], ["N", 0.9628, 0.7629, 0.6131], ["O", 0.0395, 0.0861, 0.107], ["O", 0.1437, 0.0392, 0.391], ["Si", 0.6402, 0.4631, 0.7092], ["O", 0.2602, 0.309, 0.0165], ["Si", 0.004, 0.1822, 0.2193], ["N", 0.5964, 0.7121, 0.2826], ["N", 0.0055, 0.8129, 0.8555], ["N", 0.1434, 0.4711, 0.1632], ["Si", 0.9244, 0.8964, 0.5944], ["N", 0.7645, 0.4035, 0.0326], ["Si", 0.9179, 0.5362, 0.3104], ["N", 0.3228, 0.9762, 0.4978], ["Si", 0.0404, 0.3415, 0.8524], ["Si", 0.5943, 0.2066, 0.9054], ["N", 0.4904, 0.6128, 0.5089], ["N", 0.7075, 0.9728, 0.3311], ["O", 0.4863, 0.3789, 0.4436], ["O", 0.6504, 0.7945, 0.4618], ["N", 0.8258, 0.7848, 0.2927], ["N", 0.1601, 0.8923, 0.066], ["O", 0.2152, 0.6337, 0.8387], ["N", 0.9431, 0.0786, 0.302], ["O", 0.8263, 0.4702, 0.2319], ["N", 0.3041, 0.2732, 0.7828], ["O", 0.9024, 0.265, 0.1779], ["N", 0.6694, 0.497, 0.5743], ["O", 0.2558, 0.0947, 0.1643], ["Si", 0.5261, 0.636, 0.18], ["Si", 0.6266, 0.4105, 0.0743], ["N", 0.9372, 0.8468, 0.085], ["Si", 0.0061, 0.48, 0.6624], ["Si", 0.3916, 0.9546, 0.6202], ["Si", 0.0442, 0.8013, 0.9974], ["O", 0.0086, 0.439, 0.3393], ["N", 0.2489, 0.084, 0.9401], ["O", 0.8082, 0.0431, 0.0955], ["Si", 0.5219, 0.1607, 0.6577], ["Si", 0.3804, 0.7015, 0.5442], ["O", 0.6363, 0.2258, 0.6091], ["O", 0.7563, 0.3431, 0.4502], ["N", 0.8978, 0.9759, 0.7039], ["O", 0.718, 0.2481, 0.8669], ["N", 0.1804, 0.1573, 0.5852], ["O", 0.5826, 0.5393, 0.0977], ["N", 0.0587, 0.8595, 0.2796], ["O", 0.6344, 0.892, 0.0487], ["O", 0.33, 0.019, 0.7254], ["Si", 0.7965, 0.3537, 0.1648], ["Si", 0.6883, 0.2243, 0.4819], ["O", 0.3702, 0.4765, 0.8459], ["N", 0.2843, 0.3966, 0.6148], ["Si", 0.3725, 0.9073, 0.3814], ["N", 0.1349, 0.2575, 0.2535], ["Si", 0.2448, 0.9879, 0.8264], ["O", 0.2699, 0.6176, 0.5507], ["Si", 0.2374, 0.2276, 0.9008], ["Si", 0.7927, 0.4659, 0.5118], ["Si", 0.129, 0.4028, 0.2918], ["Si", 0.5398, 0.7158, 0.416], ["N", 0.0073, 0.5871, 0.7703], ["N", 0.2112, 0.7001, 0.19], ["O", 0.5194, 0.1844, 0.7925], ["O", 0.9483, 0.0141, 0.9284], ["O", 0.2874, 0.9013, 0.2743], ["Si", 0.9851, 0.9562, 0.8087], ["N", 0.5755, 0.1775, 0.3965], ["Si", 0.1834, 0.0376, 0.0616], ["O", 0.4247, 0.6879, 0.8612], ["Si", 0.9397, 0.7815, 0.224], ["Si", 0.1823, 0.8415, 0.2078], ["O", 0.4438, 0.7204, 0.1048]]}, "run_times": ["r²SCAN and HSE06 on the channel's crystal in our DFT code (4 atoms): 11 s on 16 vCPUs (Intel Xeon).", "melt, quench and vibrations of the glass with PET-MAD, 6 runs (125 atoms): 1,807 to 3,124 s each on 4 vCPUs (AMD EPYC).", "r²SCAN relaxation of the glass in our DFT code, 5 runs (125 atoms): 89 to 434 s each on 16 vCPUs (AMD EPYC).", "levels of the glass in our DFT code, once with HSE06 and twice with dielectric-dependent PBE0, 5 runs (125 atoms): 281 to 481 s each on 16 vCPUs (AMD EPYC, Intel Xeon).", "r²SCAN relaxation of the glass in our DFT code, with no result: 279 s on 16 vCPUs (AMD EPYC).", "melt and quench of the insulator on the channel with PET-MAD, 10 runs (308 atoms): 1,263 to 2,426 s each on 16 vCPUs (AMD EPYC).", "r²SCAN relaxation of the stack in our DFT code, 10 runs (398 atoms): 391 to 1,779 s each on 16 vCPUs (AMD EPYC, Intel Xeon)."]}